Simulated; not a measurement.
{"formula": "Ca3Al4Si6", "space_group": "P-3m1", "property": "plasma frequency and Fermi velocity", "method": {"name": "r²SCAN", "program": "The DFT code and BoltzTraP2 26.3.1", "known_error": "In our tests on 28 metals, its plasma frequencies missed the measured ones by 13% in the median and were mostly too high, most of all in the magnets Fe and FeSn, at 1.7 and 2.6 times the measured."}, "notes": ["BoltzTraP2 interpolated the bands from 236 irreducible k-points. The sums over the Fermi surface are at 300 K, without spin–orbit coupling. The plasma frequency is Drude's, unscreened. All electrons are taken to have one mean free path λ, which isn't calculated. Correlations that make electrons heavier are left out."], "values": {"plasma_frequency_eV": 2.23, "rms_fermi_velocity_1e5_m_per_s": 5.75, "resistivity_times_mean_free_path_1e-16_ohm_m2": 63.1, "lowest_plasma_frequency_eV": 0.41, "highest_plasma_frequency_eV": 2.72, "resistivity_times_mean_free_path_along_best_axis_1e-16_ohm_m2": 43.0, "resistivity_times_mean_free_path_along_worst_axis_1e-16_ohm_m2": null}, "structure": {"cell": {"a": 4.091, "c": 18.873}, "sites": [["Ca", "1a", 0, 0, 0], ["Ca", "2c", 0, 0, 0.3772], ["Al", "2d", "1/3", "2/3", 0.141], ["Al", "2d", "1/3", "2/3", 0.7625], ["Si", "2d", "1/3", "2/3", 0.2779], ["Si", "2d", "1/3", "2/3", 0.5184], ["Si", "2d", "1/3", "2/3", 0.8995]], "relaxed_in": "r²SCAN", "starting_structure": "a calculated one, made by putting other elements into a structure from the Materials Project or the Crystallography Open Database and relaxing it with the learned potential PET-OMat"}, "ground_state": {"method": "r²SCAN", "program": "dft", "energy_above_hull_meV_per_atom": 17, "magnetic_order": "none"}, "notes_on_the_results": {"notes": ["The plasma frequency is 2.72 eV in the ab plane and 0.41 along c, with a root mean square of 2.23. On their own k-mesh, these sums have 0.12 states per eV and atom at the Fermi level.", "The resistivity times λ is 43.0 × 10⁻¹⁶ Ω m² in the ab plane and 1000 along c, with a harmonic mean of 63.1. A product of over 999 isn't given as a value, since it is only rough, and the k-mesh's noise can make it far too low."]}, "run_times": {"this_property": ["r²SCAN single point with band energies, 5 runs (13 atoms, 225 k-points): from 7 s (bands at 38 k-points) to 14 s (bands at 236 k-points) on 16 vCPUs (AMD EPYC), summing to 53 s.", "BoltzTraP2, band interpolation and Boltzmann transport, 3 runs (13 atoms, 8 bands): from 3 s (236 irreducible k-points) to 7 s (38 irreducible k-points) on 4 vCPUs (AMD EPYC), summing to 15 s.", "Together these used 15 vCPU-minutes."]}}